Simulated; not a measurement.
{"formula": "AlH3", "space_group": "Fd-3m", "property": "phonon spectrum", "method": {"name": "harmonic phonons by finite displacements in r²SCAN", "program": "The DFT code for the forces and phonopy 4.13 for the interpolation, with our own scripts for the force constants and sums", "known_error": "In our tests of r²SCAN on insulators without moments, the highest optical frequency at Γ, without any longitudinal shift, was typically 1.3% from the measured one (91 crystals) and the entropy at 298 K 1.2% (62), with nine in ten within about 6 and 4%, but one soft polar mode was 30% too low."}, "notes": ["The force constants are from frozen waves at 8 distinct wavevectors, on a superlattice that is at least 25 Å across.", "The LO–TO splitting is from Born charges and ε∞ found by perturbation theory with r²SCAN.", "The sums over the modes are given whether or not the crystal survives to each temperature, and leave out anharmonicity and thermal expansion.", "An instability between the calculated wavevectors could be missed, as could a weak one to a uniform strain.", "The Debye temperature is that of a Debye spectrum with the same mean frequency, and can lie far from the usual one, which rests on the sound waves.", "The dispersion's lines are in the reciprocal axes of the conventional cell, and run from Γ up to the wave that doubles the primitive cell. At ζ = 0 the longitudinal modes have their shift for that direction.", "The remaining notes are on the crystal's structure and ground state.", "A real form can lie above another if it is made at high pressure or temperature. DFT can also misrank two forms, as r²SCAN puts rutile above anatase, and hcp Co above bcc.", "The gap in r²SCAN is typically 20 to 30% too narrow, by our tests."], "values": {"has_imaginary_modes": false, "highest_frequency_cm-1": 2024, "optical_frequencies_at_gamma_cm-1": [188, 188, 188, 292, 292, 335, 335, 335, 441, 551, 551, 551, 676, 676, 676, 733, 733, 733, 776, 776, 776, 850, 850, 960, 960, 960, 1050, 1050, 1050, 1054, 1054, 1116, 1150, 1564, 1564, 1564, 1712, 1712, 1712, 1828, 1828, 1828, 1996, 1996, 1996], "frequencies_at_zone_boundary_cm-1": {"X": [97, 97, 212, 212, 239, 239, 250, 250, 295, 295, 397, 397, 468, 468, 617, 617, 702, 702, 710, 710, 724, 724, 780, 780, 946, 946, 975, 975, 998, 998, 1038, 1038, 1060, 1060, 1137, 1137, 1600, 1600, 1642, 1642, 1730, 1730, 1797, 1797, 1955, 1955, 2022, 2022], "L": [98, 98, 166, 210, 228, 228, 254, 254, 331, 331, 345, 424, 508, 508, 517, 694, 694, 702, 714, 719, 719, 724, 724, 843, 926, 926, 962, 962, 1022, 1022, 1036, 1037, 1037, 1072, 1128, 1145, 1564, 1647, 1647, 1684, 1684, 1775, 1775, 1829, 1885, 2009, 2010, 2010]}, "dispersion_cm-1": {"(ζ, 0, 0)": {"ζ = 0": [0, 0, 0, 188, 188, 188, 292, 292, 335, 335, 367, 441, 551, 551, 551, 676, 676, 676, 733, 733, 733, 776, 776, 840, 850, 850, 960, 960, 1050, 1050, 1050, 1054, 1054, 1068, 1116, 1150, 1564, 1564, 1564, 1712, 1712, 1828, 1828, 1828, 1895, 1996, 1996, 1996], "ζ = 1/2": [93, 93, 147, 185, 185, 202, 276, 287, 321, 321, 376, 426, 506, 506, 573, 657, 701, 701, 719, 720, 720, 756, 779, 779, 882, 933, 966, 966, 1015, 1036, 1045, 1045, 1056, 1065, 1123, 1147, 1574, 1574, 1625, 1688, 1688, 1804, 1809, 1809, 1915, 1985, 2010, 2010], "ζ = 1": [97, 97, 212, 212, 239, 239, 250, 250, 295, 295, 397, 397, 468, 468, 617, 617, 702, 702, 710, 710, 724, 724, 780, 780, 946, 946, 975, 975, 998, 998, 1038, 1038, 1060, 1060, 1137, 1137, 1600, 1600, 1642, 1642, 1730, 1730, 1797, 1797, 1955, 1955, 2022, 2022]}, "(ζ, ζ, 0)": {"ζ = 0": [0, 0, 0, 188, 188, 188, 292, 292, 335, 335, 367, 441, 551, 551, 551, 676, 676, 676, 733, 733, 733, 776, 776, 840, 850, 850, 960, 960, 1050, 1050, 1050, 1054, 1054, 1068, 1116, 1150, 1564, 1564, 1564, 1712, 1712, 1828, 1828, 1828, 1895, 1996, 1996, 1996], "ζ = 1/2": [111, 143, 158, 180, 186, 241, 247, 278, 321, 326, 369, 418, 474, 513, 559, 666, 685, 690, 708, 721, 734, 734, 770, 799, 926, 937, 962, 974, 1012, 1015, 1030, 1044, 1046, 1071, 1128, 1145, 1580, 1597, 1647, 1690, 1719, 1743, 1783, 1816, 1915, 1989, 2010, 2020], "ζ = 1": [97, 97, 212, 212, 239, 239, 250, 250, 295, 295, 397, 397, 468, 468, 617, 617, 702, 702, 710, 710, 724, 724, 780, 780, 946, 946, 975, 975, 998, 998, 1038, 1038, 1060, 1060, 1137, 1137, 1600, 1600, 1642, 1642, 1730, 1730, 1797, 1797, 1955, 1955, 2022, 2022]}, "(ζ, ζ, ζ)": {"ζ = 0": [0, 0, 0, 188, 188, 188, 292, 292, 335, 335, 367, 441, 551, 551, 551, 676, 676, 676, 733, 733, 733, 776, 776, 840, 850, 850, 960, 960, 1050, 1050, 1050, 1054, 1054, 1068, 1116, 1150, 1564, 1564, 1564, 1712, 1712, 1828, 1828, 1828, 1895, 1996, 1996, 1996], "ζ = 1/4": [76, 76, 137, 177, 196, 196, 283, 283, 332, 332, 361, 431, 530, 530, 533, 686, 686, 690, 723, 727, 727, 741, 741, 841, 893, 893, 961, 961, 1039, 1039, 1042, 1044, 1044, 1070, 1121, 1148, 1564, 1595, 1595, 1707, 1707, 1803, 1803, 1829, 1890, 2003, 2003, 2003], "ζ = 1/2": [98, 98, 166, 210, 228, 228, 254, 254, 331, 331, 345, 424, 508, 508, 517, 694, 694, 702, 714, 719, 719, 724, 724, 843, 926, 926, 962, 962, 1022, 1022, 1036, 1037, 1037, 1072, 1128, 1145, 1564, 1647, 1647, 1684, 1684, 1775, 1775, 1829, 1885, 2009, 2010, 2010]}}, "density_of_states": {"bin_width_cm-1": 200, "percent_of_modes": [9, 14, 8, 18, 10, 16, 0, 3, 11, 6, 4]}, "mean_frequency_cm-1": 934, "mean_frequency_by_element_cm-1": {"Al": 304, "H": 1143}, "debye_temperature_of_the_mean_frequency_K": 1791, "widest_gap_cm-1": 414, "branch_groups": [{"branches": 10, "range_cm-1": [0, 335], "kinetic_energy_percent": {"Al": 92}}, {"branches": 2, "range_cm-1": [345, 441], "kinetic_energy_percent": {"Al": 98}}, {"branches": 12, "range_cm-1": [459, 843], "kinetic_energy_percent": {"H": 97}}, {"branches": 10, "range_cm-1": [850, 1072], "kinetic_energy_percent": {"H": 96}}, {"branches": 2, "range_cm-1": [1116, 1150], "kinetic_energy_percent": {"H": 100}}, {"branches": 8, "range_cm-1": [1564, 1829], "kinetic_energy_percent": {"H": 99}}, {"branches": 4, "range_cm-1": [1885, 2024], "kinetic_energy_percent": {"H": 99}}], "zero_point_energy_meV_per_atom": 173.6, "vibrational_free_energy_meV_per_atom": {"50 K": 174, "100 K": 173, "200 K": 170, "298 K": 164, "600 K": 126, "1000 K": 36}, "vibrational_entropy_J_per_K_mol_atoms": {"50 K": 0.3, "100 K": 1.4, "200 K": 4.4, "298 K": 7.5, "600 K": 16.6, "1000 K": 26.2}, "isochoric_heat_capacity_J_per_K_mol_atoms": {"50 K": 0.8, "100 K": 2.7, "200 K": 6.3, "298 K": 9.5, "600 K": 16.6, "1000 K": 20.8}, "isochoric_specific_heat_at_298_K_J_per_g_K": 1.27, "mean_on_site_force_constant_N_per_m": {"Al": 238, "H": 92}, "rms_displacement_along_one_axis_at_298_K_Å": {"Al": 0.09, "H": 0.157}, "rms_displacement_along_one_axis_at_0_K_Å": {"Al": 0.054, "H": 0.137}}, "measured": ["Measured on AlH3 (R-3c): heat capacity 40.2 J/(mol K), or 10.1 J/(K·mol of atoms) (single crystal, 298 K).", "Measured on AlH3 (hexagonal, R-3c): heat capacity 9.61 cal/(mol K), or 10.1 J/(K·mol of atoms) (298.15 K, calorimetry).", "Measured on AlH3 (hexagonal, R-3c): heat capacity 9.61 cal/(mol K) (298.15 K, calorimetry).", "Measured on AlH3 (hexagonal, R-3c): standard entropy 30 J/(mol K) (298.15 K).", "Measured on AlH3 (R-3c): standard entropy 30 J/(mol K) (298.15 K, evaluated compilation).", "Measured on AlH3 (R-3c): standard entropy 30 J/(mol K) (single crystal, 298 K)."], "structure": {"origin_choice": 2, "cell": {"a": 9.003}, "sites": [["Al", "16c", 0, 0, 0], ["H", "48f", 0.3191, 0.125, 0.125]], "relaxed_in": "r²SCAN", "starting_structure": "a calculated one from the Materials Project"}, "ground_state": {"method": "r²SCAN", "program": "dft", "energy_above_hull_meV_per_atom": 10, "magnetic_order": "none"}, "notes_on_the_results": {"notes": ["The optical frequencies at Γ are without the shift of the longitudinal modes, which takes none above the highest.", "The zone's boundary is listed only where a wave doubles the cell. The softest mode there has 88% of its kinetic energy on Al and 12% on H. H moves furthest.", "The remaining notes are on the crystal's structure and ground state.", "The crystal lies 10 meV per atom above another structure of this formula, one from the Materials Project in space group R-3c."]}, "run_times": {"this_property": ["r²SCAN single point, 5 runs (16 atoms, 4×4×4 k-mesh): 5 to 15 s each on 4 vCPUs (Intel Xeon), summing to 50 s.", "r²SCAN single point, 44 runs: from 4 s (32 atoms, 32 k-points) to 22 s (64 atoms, 16 k-points) on 16 vCPUs, summing to 7.3 min.", "r²SCAN DFPT permittivity and Born charges with their ground state (16 atoms, 4×4×4 k-mesh, further k-points of its own for the field's response): 4 s on 16 vCPUs (Intel Xeon).", "phonopy, phonon spectrum and thermal properties from given force constants (16 atoms): 4 s on 4 vCPUs (AMD EPYC).", "phonopy, phonon density of states from given force constants (16 atoms): 4 s on 4 vCPUs (AMD EPYC).", "phonopy, phonon dispersion from given force constants (16 atoms): 2 s on 4 vCPUs (AMD EPYC).", "Together these used 2.0 vCPU-hours."]}}